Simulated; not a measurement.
{"material": "amorphous SiO₂/largely crystalline HfO₂ with an oxide layer of 75% Ce and 25% V", "family": "dipole layers between amorphous silica and largely crystalline hafnia", "design": {"dopant": "V", "codopant": "Ce", "share": 75}, "added_cations_1e14_per_cm2": {"Ce": 5.44, "V": 1.81}, "method": "Learned potentials made this structure. NEP89 quenched the two films, and PET-MAD relaxed them, and then, with every mass set to 25 u, melted the middle of the stack at 5000 K, held it at 3200 K for 4.5 ps, cooled it to 1400 K in 9 ps and then to 100 K, and relaxed it. r²SCAN at 500 eV (PAW, Γ point, dipole correction) then relaxed it for up to 12 steps, towards 0.12 eV/Å. Atoms tagged 0 stayed where the potentials put them, and those tagged 2 moved as one body. The undoped stacks' and crystalline oxides' values were calculated beforehand in the DFT code, with the same PAW files. A threshold shift is the vacuum step of a blank, which is the same stack with a layer of HfO₂, less this stack's.", "check_against_measurements": "This method missed its check: for six elements, differences between mean shifts were 0.32 V off, where 0.25 was allowed and predicting no change gives 0.44. That supports a large change's direction, and not its size. The other quantities are unchecked. No measured shift was compared for Ce. No measured shift was compared for V.", "limits": "There is no silicon channel, gate metal or fixed charge, and the layer was put at the interface by hand. The potentials have no explicit long-range electrostatics. PET-MAD's energies favour large dipoles more than r²SCAN's do, so it probably exaggerates differences between layers. The slab's free faces can set its gap. The melt's height is fixed by an assumed volume for each oxide, which the added thickness mostly repeats.", "note": "This is one small glass. Its step scatters from glass to glass by 0.6 to 1.2 V, depending on the layer, so only the mean of many is a prediction. A state's shares are as the DFT code divides it among the atoms, and another division would give other shares.", "zero_of_the_shifts": "The blank only adds HfO₂ to HfO₂, which should shift nothing, yet its vacuum step lies 0.26 ± 0.05 V from that of the stack with no layer, for an unknown cause. So the zero of these shifts is unsure by about that much, and those from the blank were mostly more negative than the measured ones.", "threshold_shift_of_all_cells_V": {"mean": -0.461, "standard_error": 0.061, "cells": 122, "mean_from_the_stack_with_no_layer": -0.198}, "r2SCAN": {"vacuum_step_hafnia_less_silica_eV": -0.52, "slab_gap_eV": 1.114, "highest_filled_state_shares": {"O": 0.96, "Si": 0.0, "Hf": 0.04, "Ce": 0.0, "V": 0.0}, "lowest_empty_state_shares": {"O": 0.04, "Si": 0.0, "Hf": 0.0, "Ce": 0.96, "V": 0.0}, "threshold_shift_V": -0.364, "largest_force_left_eV_per_angstrom": 0.052, "dopants": {"Ce": {"effective_coordination_number": 4.84, "oxygen_bond_angstrom": 2.223, "share_of_its_oxygens_on_Si": 0.28, "share_of_its_oxygens_on_Hf": 0.56}, "V": {"effective_coordination_number": 4.25, "oxygen_bond_angstrom": 1.749, "share_of_its_oxygens_on_Si": 0.11, "share_of_its_oxygens_on_Hf": 0.67}}, "Si_O_Si_bridges": 41, "oxygens_on_one_Si": 14, "O_O_bonds": 0}, "structure_from_the_learned_potentials": {"cell_angstrom": [10.5, 10.5, 29.0], "elements": "O Si O O O O Si O O O Si O O Si O O Si Si Si O O Si O O O Si Si O Si O O O Si O O Si Si O O Si O Si O Si O O O O Si Si O O Si O O Si O O Si O O O O O O O Si O O O Si O O O Hf O O O O O Hf O O Hf O O Hf O O O Hf O O O Hf O O O Hf O Hf O O O O O O O O O O O Hf O O Hf Hf Hf O O Hf O O Hf Hf Hf Hf Hf Hf Hf O O O Hf Hf Hf O O O O O O Hf O O O O O Ce O Ce O O O Ce Ce V O Ce O O Ce V O O O O O O", "tags": "0100100010110011011101001011001101001001100010000001001000010111011011111122122211121122122121122121112221121222221121222221212221111111211112121111111111111111111111111", "positions_angstrom": [[7.891, 5.193, 6.139], [9.293, 1.921, 10.441], [6.822, 0.282, 7.869], [1.609, 0.13, 7.82], [2.286, 9.849, 10.927], [0.536, 1.276, 5.698], [8.693, 3.921, 6.804], [8.406, 7.182, 7.841], [0.846, 4.566, 13.135], [0.491, 7.145, 7.733], [8.948, 4.697, 9.879], [7.826, 1.909, 9.677], [2.058, 3.404, 5.19], [9.74, 7.282, 8.779], [9.859, 5.99, 9.785], [6.821, 9.052, 10.006], [4.563, 2.6, 8.078], [7.694, 7.035, 16.78], [3.315, 2.274, 10.834], [7.441, 4.923, 10.438], [5.439, 8.671, 7.573], [10.23, 7.854, 11.501], [3.94, 5.146, 5.051], [1.858, 6.798, 5.46], [2.796, 5.436, 9.857], [4.308, 0.776, 5.749], [6.07, 5.788, 10.801], [10.48, 9.29, 12.229], [6.03, 9.64, 8.723], [7.02, 7.79, 5.666], [4.604, 8.84, 11.58], [3.27, 7.966, 9.442], [7.302, 1.797, 8.135], [9.772, 8.381, 9.96], [4.41, 7.724, 5.305], [0.564, 7.515, 6.137], [6.258, 8.667, 11.529], [9.622, 7.086, 5.509], [4.414, 2.258, 5.001], [1.432, 9.992, 12.328], [2.115, 1.663, 9.94], [1.221, 1.483, 8.622], [6.127, 2.892, 8.176], [3.434, 6.524, 5.787], [5.297, 4.706, 11.716], [3.928, 3.719, 7.124], [5.436, 10.142, 5.392], [4.317, 1.161, 7.341], [8.194, 6.815, 6.26], [3.628, 3.622, 5.535], [8.135, 2.38, 6.851], [6.669, 8.328, 16.748], [0.884, 2.815, 6.119], [3.536, 6.479, 7.397], [10.228, 1.316, 9.255], [1.424, 10.497, 6.198], [8.848, 4.271, 8.364], [2.868, 0.084, 5.461], [5.616, 8.594, 5.956], [9.696, 3.504, 10.665], [0.703, 9.109, 5.879], [6.532, 7.076, 11.649], [4.41, 1.451, 11.714], [4.63, 10.197, 9.428], [10.112, 3.799, 6.03], [4.204, 2.896, 9.62], [3.691, 6.467, 9.008], [1.507, 2.741, 7.635], [5.262, 6.206, 9.456], [8.887, 1.336, 11.862], [3.639, 9.248, 10.319], [1.141, 7.07, 11.441], [3.179, 8.579, 19.716], [10.214, 0.878, 20.316], [10.202, 0.725, 22.47], [8.455, 10.108, 22.183], [2.274, 9.933, 17.494], [6.703, 9.786, 23.995], [8.453, 7.385, 21.991], [8.45, 2.135, 21.984], [7.02, 3.69, 17.303], [1.891, 6.973, 17.819], [8.324, 3.203, 15.888], [4.951, 8.639, 23.572], [10.196, 6.605, 20.216], [7.072, 7.894, 19.928], [1.451, 8.641, 23.576], [1.451, 4.862, 22.186], [6.664, 9.587, 12.76], [4.951, 10.109, 22.18], [8.451, 3.386, 23.57], [8.316, 10.174, 18.614], [8.452, 4.86, 22.183], [8.955, 7.506, 17.707], [9.025, 8.17, 19.5], [3.203, 2.094, 23.939], [3.206, 7.345, 23.948], [6.377, 1.721, 13.555], [6.702, 5.974, 22.474], [3.221, 0.812, 20.31], [3.997, 2.345, 16.155], [4.054, 8.831, 14.964], [4.949, 4.861, 22.184], [6.698, 7.346, 23.943], [6.701, 2.094, 23.937], [3.654, 1.891, 18.017], [8.093, 3.763, 13.125], [4.948, 7.386, 21.988], [3.029, 5.796, 20.32], [4.949, 2.135, 21.983], [10.198, 2.092, 23.942], [1.451, 10.11, 22.183], [3.201, 0.725, 22.468], [1.448, 7.388, 21.993], [8.236, 6.634, 15.279], [8.417, 1.392, 19.639], [8.453, 8.638, 23.574], [1.701, 2.712, 13.749], [3.2, 9.787, 23.996], [1.448, 2.137, 21.986], [4.95, 3.386, 23.569], [10.203, 9.785, 23.999], [10.199, 7.343, 23.952], [1.541, 7.35, 19.758], [10.201, 5.976, 22.477], [1.513, 0.386, 19.139], [1.45, 3.388, 23.572], [6.703, 0.723, 22.468], [3.2, 5.976, 22.476], [2.176, 5.452, 11.76], [0.451, 9.052, 19.458], [7.136, 5.654, 17.431], [6.57, 0.784, 20.426], [1.976, 5.56, 16.334], [4.901, 1.789, 19.534], [6.813, 10.343, 17.068], [6.701, 4.534, 23.997], [8.799, 3.008, 18.468], [5.163, 10.0, 18.395], [6.557, 1.778, 18.131], [4.817, 6.673, 18.594], [10.201, 4.533, 23.999], [10.159, 2.985, 16.862], [3.199, 4.534, 23.999], [0.097, 2.281, 14.95], [2.49, 3.7, 15.45], [5.246, 0.584, 15.876], [5.232, 3.872, 19.385], [6.466, 2.898, 11.882], [1.311, 6.92, 14.714], [3.689, 8.568, 17.191], [0.778, 1.771, 17.946], [3.376, 6.511, 12.98], [1.218, 1.036, 12.705], [5.262, 8.745, 20.115], [8.594, 1.57, 14.111], [2.839, 7.556, 14.221], [8.159, 0.335, 15.659], [9.358, 5.458, 13.994], [3.546, 6.678, 15.669], [2.655, 3.356, 11.869], [4.774, 0.024, 13.706], [4.117, 5.223, 19.054], [3.312, 1.568, 14.355], [5.463, 3.571, 16.129], [0.097, 4.845, 16.403], [9.262, 6.908, 12.402], [2.35, 9.161, 13.387], [3.139, 4.641, 17.823]]}, "structure_after_r2SCAN": {"cell_angstrom": [10.5, 10.5, 29.0], "elements": "O Si O O O O Si O O O Si O O Si O O Si Si Si O O Si O O O Si Si O Si O O O Si O O Si Si O O Si O Si O Si O O O O Si Si O O Si O O Si O O Si O O O O O O O Si O O O Si O O O Hf O O O O O Hf O O Hf O O Hf O O O Hf O O O Hf O O O Hf O Hf O O O O O O O O O O O Hf O O Hf Hf Hf O O Hf O O Hf Hf Hf Hf Hf Hf Hf O O O Hf Hf Hf O O O O O O Hf O O O O O Ce O Ce O O O Ce Ce V O Ce O O Ce V O O O O O O", "tags": "0100100010110011011101001011001101001001100010000001001000010111011011111122122211121122122121122121112221121222221121222221212221111111211112121111111111111111111111111", "positions_angstrom": [[7.891, 5.193, 6.139], [9.317, 1.909, 10.411], [6.822, 0.282, 7.869], [1.609, 0.13, 7.82], [2.343, 9.853, 10.93], [0.536, 1.276, 5.698], [8.693, 3.921, 6.804], [8.406, 7.182, 7.841], [0.93, 4.603, 13.152], [0.491, 7.145, 7.733], [8.974, 4.692, 9.873], [7.831, 1.918, 9.676], [2.058, 3.404, 5.19], [9.74, 7.282, 8.779], [9.876, 5.986, 9.779], [6.854, 9.039, 9.973], [4.563, 2.6, 8.078], [7.944, 7.153, 16.779], [3.33, 2.277, 10.814], [7.464, 4.907, 10.421], [5.439, 8.671, 7.573], [10.273, 7.869, 11.509], [3.94, 5.146, 5.051], [1.858, 6.798, 5.46], [2.811, 5.418, 9.83], [4.308, 0.776, 5.749], [6.095, 5.771, 10.762], [10.574, 9.29, 12.25], [6.03, 9.64, 8.723], [7.02, 7.79, 5.666], [4.686, 8.863, 11.578], [3.338, 7.946, 9.472], [7.302, 1.797, 8.135], [9.785, 8.378, 9.97], [4.41, 7.724, 5.305], [0.564, 7.515, 6.137], [6.332, 8.648, 11.5], [9.622, 7.086, 5.509], [4.414, 2.258, 5.001], [1.526, 9.997, 12.351], [2.096, 1.672, 9.957], [1.221, 1.483, 8.622], [6.127, 2.892, 8.176], [3.434, 6.524, 5.787], [5.327, 4.685, 11.68], [3.928, 3.719, 7.124], [5.436, 10.142, 5.392], [4.317, 1.161, 7.341], [8.194, 6.815, 6.26], [3.628, 3.622, 5.535], [8.135, 2.38, 6.851], [6.952, 8.46, 16.676], [0.884, 2.815, 6.119], [3.536, 6.479, 7.397], [10.216, 1.312, 9.204], [1.424, 10.497, 6.198], [8.848, 4.271, 8.364], [2.868, 0.084, 5.461], [5.616, 8.594, 5.956], [9.721, 3.49, 10.643], [0.703, 9.109, 5.879], [6.564, 7.053, 11.605], [4.46, 1.47, 11.665], [4.649, 10.209, 9.429], [10.112, 3.799, 6.03], [4.186, 2.912, 9.598], [3.716, 6.448, 8.998], [1.507, 2.741, 7.635], [5.292, 6.168, 9.415], [8.988, 1.289, 11.826], [3.69, 9.24, 10.332], [1.174, 7.071, 11.419], [3.404, 8.76, 19.596], [10.48, 1.041, 20.207], [10.495, 0.949, 22.35], [8.747, 10.333, 22.063], [2.479, 10.085, 17.407], [6.995, 10.011, 23.875], [8.746, 7.609, 21.871], [8.742, 2.359, 21.864], [7.26, 3.82, 17.198], [2.155, 7.111, 17.711], [8.603, 3.487, 15.75], [5.244, 8.863, 23.452], [10.476, 6.724, 20.155], [7.257, 7.897, 19.881], [1.743, 8.865, 23.456], [1.743, 5.086, 22.066], [6.792, 9.554, 12.717], [5.244, 10.334, 22.061], [8.744, 3.61, 23.45], [8.502, 10.25, 18.612], [8.745, 5.084, 22.064], [9.173, 7.577, 17.756], [9.227, 8.272, 19.546], [3.495, 2.318, 23.819], [3.499, 7.569, 23.828], [6.532, 1.709, 13.459], [6.994, 6.198, 22.355], [3.518, 0.989, 20.194], [4.276, 2.433, 16.031], [4.262, 8.866, 14.886], [5.242, 5.086, 22.064], [6.991, 7.57, 23.823], [6.993, 2.318, 23.818], [3.961, 2.087, 17.903], [8.164, 3.759, 13.043], [5.24, 7.61, 21.868], [3.349, 5.984, 20.196], [5.242, 2.359, 21.864], [10.49, 2.317, 23.822], [1.744, 10.334, 22.063], [3.494, 0.949, 22.349], [1.741, 7.612, 21.873], [8.526, 6.756, 15.289], [8.673, 1.524, 19.552], [8.746, 8.862, 23.454], [1.876, 2.737, 13.742], [3.493, 10.011, 23.876], [1.74, 2.362, 21.866], [5.243, 3.61, 23.45], [10.496, 10.009, 23.879], [10.491, 7.567, 23.832], [1.791, 7.51, 19.659], [10.494, 6.2, 22.358], [1.764, 0.497, 19.093], [1.742, 3.612, 23.452], [6.996, 0.947, 22.348], [3.493, 6.2, 22.356], [2.223, 5.476, 11.738], [0.67, 9.177, 19.396], [7.32, 5.775, 17.368], [6.819, 0.961, 20.317], [2.242, 5.642, 16.278], [5.171, 2.002, 19.432], [7.057, 10.46, 17.025], [6.993, 4.758, 23.877], [9.033, 3.115, 18.347], [5.386, 10.121, 18.27], [6.817, 1.901, 18.026], [5.058, 6.894, 18.413], [10.493, 4.758, 23.88], [10.414, 3.078, 16.807], [3.492, 4.758, 23.879], [0.276, 2.344, 14.91], [2.738, 3.778, 15.362], [5.472, 0.644, 15.778], [5.572, 4.08, 19.217], [6.496, 2.9, 11.824], [1.528, 6.986, 14.697], [3.879, 8.701, 17.096], [1.053, 1.882, 17.879], [3.494, 6.54, 12.852], [1.334, 1.047, 12.726], [5.518, 8.956, 20.031], [8.76, 1.708, 14.048], [3.042, 7.566, 14.155], [8.431, 0.572, 15.702], [9.451, 5.444, 14.002], [3.822, 6.689, 15.525], [2.714, 3.377, 11.852], [4.919, 0.03, 13.649], [4.43, 5.431, 18.925], [3.485, 1.598, 14.306], [5.761, 3.641, 15.962], [0.379, 4.927, 16.4], [9.31, 6.916, 12.404], [2.484, 9.195, 13.392], [3.45, 4.782, 17.731]]}, "run_times": ["melt and quench of 2 cells with the learned potential PET-MAD, 64 runs (169 atoms): 2,076 to 7,426 s each on 4 vCPUs (AMD EPYC, Intel Xeon).", "r²SCAN relaxation, 126 runs (169 atoms): 527 to 4,284 s each on 16 vCPUs (AMD EPYC, Intel Xeon).", "HSE06 single point, 4 runs (169 atoms): 1,064 to 1,341 s each on 16 vCPUs (AMD EPYC, Intel Xeon).", "r²SCAN relaxation, with no result as it passed its time limit: 21,604 s on 16 vCPUs (Intel Xeon)."]}